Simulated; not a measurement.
{"formula": "Y2ScMg3", "space_group": "P4/mmm", "property": "magnetic ground state among collinear orders", "method": {"name": "r²SCAN", "program": "dft", "known_error": "On metals with no moment on V to Ni or in an f shell in our tests, it told rightly whether a magnet has a net moment or is an antiferromagnet in 4 of 7, gave moments to 7 of 18 that have no magnetic order, and made weak magnets' moments several times too large. Its competing phases and elements may have used any of our builds. Put on one zero, their energies agreed within 0.13 meV per atom in nine of ten, but about one magnetic run in fifty ended in another state."}, "notes": ["The moments are spins alone, and a site's is that within a sphere whose radius is about 0.4 of its atom's shortest bond."], "caution": "Some of these results are doubtful; see the notes after them.", "structure": {"cell": {"a": 3.739, "c": 11.271}, "sites": [["Y", "2g", 0, 0, 0.3266], ["Sc", "1a", 0, 0, 0], ["Mg", "1d", 0.5, 0.5, 0.5], ["Mg", "2h", 0.5, 0.5, 0.1511]], "relaxed_in": "r²SCAN", "starting_structure": "a calculated one from the Alexandria database"}, "values": {"magnetic_order": "ferromagnetic", "kind_of_order_is_decided_in_this_method": true, "net_moment_μB_per_formula_unit": 0.17, "magnetisation_T": 0.013, "site_moments_μB": {"Y": -0.04, "Sc": 0.21}, "spin_polarisation_at_fermi_level_percent": -14, "list_of_orders": [{"order": "parallel spins", "energy_meV_per_magnetic_atom": 0}, {"order": "spins opposed in half of the Sc–Sc pairs at 3.74 Å and all at 11.27 Å", "energy_meV_per_magnetic_atom": 0.2}, {"order": "spins opposed in half of the Sc–Sc pairs at 3.74 Å and none at 11.27 Å", "energy_meV_per_magnetic_atom": 2.8}, {"order": "no moments", "energy_meV_per_magnetic_atom": 3.6}]}, "ground_state": {"method": "r²SCAN", "program": "dft", "energy_above_hull_meV_per_atom": 9}, "notes_on_the_results": {"notes": ["By their coarse meshes of k-points, the list's energies can be several meV off.", "The polarisation is averaged over about 0.1 eV, and is negative since it favours the minority spin.", "DFT often gives a metal weak moments that the real one lacks, so this one's may not be real.", "This is the lowest state found from seven collinear starts. The list's distances and energies, per Sc, are from rougher runs with fewer k-points, on the structure relaxed from parallel spins. With the full k-points, and relaxed only where that promised a gain, the best other state lies 4.8 meV per Sc higher."]}}